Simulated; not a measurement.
{"formula": "Ra2ThS4", "space_group": "Pbam", "property": "relaxed structure and formation energy", "method": {"name": "r²SCAN+rVV10", "program": "our DFT code", "known_error": "On compounds with a large volume per atom in our tests, it missed measured formation enthalpies by 0.06 eV per atom and volumes by 1.7% on average."}, "notes": ["A learned potential took the relaxation's first steps, and DFT finished it. No distortion of lower symmetry was looked for, except any that an order of spins or orbitals brings, so the crystal may be unstable against one.", "The values with spin–orbit coupling rest on a further run, with no atom moved. All the others leave it out. In our tests on ThN and ThTe, the coupling raised the formation energy by 0.01 eV per atom in our DFT code, but by 0.06 and 0.03 in VASP.", "The hull is built from a list of measured and predicted phases of these elements, in the same method. Most of those were relaxed by a learned potential and then loosely by DFT, which in a few left the potential's cell as it was.", "In our tests the cohesive energies of Th to Cm missed by up to 1 eV per atom.", "A label such as S1 counts that element's sites, in the structure's order.", "The formation energy is relative to bcc Ra, fcc Th and orthorhombic S₈.", "Our list of phases has no other structure of this formula, so none was compared.", "Nearly all the compounds of Ra from which the hull is built are copies of like elements' compounds, so a missing competing phase is likelier than usual.", "The gap in r²SCAN+rVV10 is typically 20 to 30% too narrow, by our tests."], "values": {"formation_energy_eV_per_atom": -2.332, "energy_above_hull_meV_per_atom": 13, "cohesive_energy_eV_per_atom": 5.48, "band_gap_eV": 2.91, "gap_is_direct": true, "least_direct_gap_eV": 2.91, "density_g_per_cm3": 6.01, "volume_Å3_per_atom": 32.07, "magnetic_order": "none", "formation_energy_with_spin_orbit_eV_per_atom": -2.331, "band_gap_with_spin_orbit_eV": 2.83, "least_direct_gap_with_spin_orbit_eV": 2.88, "dimensions_of_bonding": 3, "is_polar": false, "nearest_neighbours_Å": {"Th–S": 2.73, "Ra–S": 3.19}, "neighbours": {"Ra": "7 S at 3.19 to 3.62 Å", "Th": "6 S (2 at 2.73 and 4 at 2.86 Å) [ThS₆ octahedron, angles 79 to 101°]", "S1": "2 Th at 2.86 Å (101° apart) and 3 Ra (1 at 3.31, 1 at 3.39 and 1 at 3.62 Å)", "S2": "1 Th at 2.73 Å and 4 Ra at 3.19 Å"}, "lowest_mixture_of_other_formulas": [{"formula": "RaTh2S5", "space_group": "P2_1/c", "share_of_atoms": 0.571, "formation_energy_eV_per_atom": -2.387, "structure_is_by_analogy": true}, {"formula": "RaS", "space_group": "Fm-3m", "share_of_atoms": 0.429, "formation_energy_eV_per_atom": -2.289, "structure_is_by_analogy": true}], "energy_above_that_mixture_meV_per_atom": 13}, "structure": {"cell": {"a": 7.933, "b": 12.807, "c": 4.419}, "sites": [["Ra", "4g", 0.0762, 0.3199, 0], ["Th", "2b", 0, 0, 0.5], ["S", "4g", 0.2146, 0.0504, 0], ["S", "4h", 0.135, 0.8038, 0.5]], "relaxed_in": "r²SCAN+rVV10", "before_relaxation": {"source": "a guess, made by putting other elements into another crystal's structure, with its cell estimated from like compounds, by learned potentials and a fit to DFT's volumes", "space_group": "Pbam", "cell": {"a": 7.979, "b": 12.954, "c": 4.438}, "sites": [["Ra", "4g", 0.0801, 0.3215, 0], ["Th", "2b", 0, 0, 0.5], ["S", "4g", 0.212, 0.05, 0], ["S", "4h", 0.1306, 0.8043, 0.5]]}}, "notes_on_the_results": {"notes": ["Through its 7 S, Ra shares faces with 2 Ra, edges with 3 Ra and 4 Th, and corners with 6 Ra and 2 Th. Through its 6 S, Th shares edges with 8 Ra and 2 Th, and corners with 4 Ra.", "The relaxed crystal is itself among the listed phases, one built by analogy with a form of Ba₂ThS₄.", "Radium and thorium have no stable isotopes, so this crystal is radioactive.", "No moments survive from a start with parallel spins.", "The band gap is direct, at Γ."]}, "run_times": {"relaxation_and_ground_state": ["The learned potential PET-MAD, first guess at the structure, which DFT may not use (14 atoms): 9 s on 4 vCPUs (AMD EPYC).", "Our DFT code, r²SCAN+rVV10 single point, 2 runs (14 atoms): 30 s (16 k-points) and 1.9 min (30 k-points, spin-polarised) on 4 vCPUs (Intel Xeon).", "Our DFT code, r²SCAN+rVV10 single point (14 atoms, 135 k-points): 14 s on 16 vCPUs (Intel Xeon).", "Our DFT code, r²SCAN+rVV10 relaxation (14 atoms, 30 k-points, 6 steps): 65 s on 16 vCPUs (Intel Xeon).", "Our DFT code, r²SCAN+rVV10 single point with band energies, 2 runs (14 atoms, 30 k-points): 8 s (bands at 19 k-points) and 23 s (bands at 44 k-points) on 16 vCPUs.", "Our DFT code, r²SCAN+rVV10+SOC single point with band energies (14 atoms, 16 k-points, bands at 10 k-points): 1.9 min on 16 vCPUs (Intel Xeon).", "Together these used 70 vCPU-minutes."]}}